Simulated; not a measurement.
{"formula": "K3YF6", "space_group": "P2_1/c", "property": "relaxed structure and ground state", "method": {"name": "optB86b-vdW", "program": "VASP 6.6.1", "in_general": "The crystal is relaxed with density functional theory in VASP, a plane-wave PAW code, using optB86b-vdW, a nonlocal van der Waals functional, with spin. DFT starts from a learned potential's guess (PET-MAD or PET-OMat) where that lies near the starting structure, and from the starting structure too where the guess goes far. A few collinear magnetic orders are tried wherever a moment survives, and the relaxation keeps the starting symmetry unless such an order lowers it. All this is at 0 K, for perfectly ordered crystals, without zero-point energy, spin–orbit coupling or a Hubbard U. VASP gives the energies, forces and stresses, and our own optimiser moves the atoms and the cell, with the stress corrected for the finite cutoff."}, "values": {"volume_Å3_per_atom": 18.54, "density_g_per_cm3": 2.87, "formation_energy_eV_per_atom": -3.478, "band_gap_eV": 6.68, "least_direct_gap_eV": 6.78, "magnetic_order": "none"}, "structure": {"cell": {"a": 6.287, "b": 6.586, "c": 10.817, "beta": 124.15}, "sites": [["K", "2a", 0, 0, 0], ["K", "4e", 0.2236, 0.0565, 0.7436], ["Y", "2d", 0.5, 0, 0.5], ["F", "4e", 0.1686, 0.178, 0.4488], ["F", "4e", 0.2537, 0.7309, 0.424], ["F", "4e", 0.3963, 0.0625, 0.2746]], "relaxed_in": "optB86b-vdW", "starting_structure": "a calculated one from the Materials Project", "before_relaxation": {"space_group": "P2_1/c", "cell": {"a": 6.282, "b": 6.567, "c": 10.779, "beta": 124.17}, "sites": [["K", "2a", 0, 0, 0], ["K", "4e", 0.2237, 0.0563, 0.7431], ["Y", "2d", 0.5, 0, 0.5], ["F", "4e", 0.1695, 0.1776, 0.4501], ["F", "4e", 0.252, 0.7318, 0.4235], ["F", "4e", 0.3944, 0.0634, 0.2741]]}}, "notes_on_the_results": {"notes": ["Relaxed K₃YF₆: space group P2_1/c, 20 atoms in the primitive cell, 18.54 Å³ per atom, 2.87 g/cm³", "Neighbours: K1 has 6 F (2 at 2.57, 2 at 2.63 and 2 at 2.65 Å) [KF₆ octahedron, angles 83 to 97°]. K2 has 8 F at 2.63 to 3.43 Å [1 more F at 3.87 Å]. Y has 6 F (2 at 2.17, 2 at 2.18 and 2 at 2.19 Å) [YF₆ octahedron]. F1 has 1 Y at 2.17 Å and 4 K (2 at 2.57 to 2.65 and 2 at 2.99 to 3.11 Å). F2 has 1 Y at 2.19 Å and 4 K (2 at 2.65, 1 at 2.85 and 1 at 3.43 Å). F3 has 1 Y at 2.18 Å and 3 K (2 at 2.63 and 1 at 2.68 Å). The shortest K–K distance is 3.65 Å and K–Y 3.72 Å.", "Formation energy: −3.478 eV per atom, from bcc K (space group Im-3m), hcp Y (space group P6_3/mmc) and F₂ molecules.", "Magnetism: no moments survive from a start with parallel spins.", "Band gap (optB86b-vdW): 6.68 eV, indirect, from the zone-boundary point k = (0.5, 0, 0) to Γ. The least direct gap is 6.78 eV, at Γ. Here k is in the reciprocal axes of the conventional cell."]}, "run_times": {"this_calculation": ["VASP, optB86b-vdW single point, 2 runs (20 atoms): 93 s (18 k-points, spin-polarised, light settings) and 2.0 min (60 k-points) on 32 vCPUs.", "The learned potential PET-OMat, finite-difference Hessian to precondition DFT's relaxation (20 atoms): 11 s on 4 vCPUs (AMD EPYC).", "VASP, optB86b-vdW relaxation (20 atoms, 18 k-points, 3 steps): 3.0 min on 32 vCPUs (AMD EPYC).", "VASP, optB86b-vdW single point with band energies (20 atoms, 24 k-points, bands at 124 k-points): 6.0 min on 32 vCPUs (AMD EPYC).", "Together these used 6.7 vCPU-hours."]}}